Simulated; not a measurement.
{"formula": "Au2PbP2", "space_group": "Cmcm", "property": "relaxed structure and formation energy", "method": {"name": "r²SCAN", "program": "dft", "known_error": "On compounds other than oxides and halides in our tests, it missed measured formation enthalpies by 0.06 eV per atom and volumes by 1.6% on average. Its competing phases and elements may have used one too. Put on one zero, their energies agreed within 0.13 meV per atom in nine of ten, but about one magnetic run in fifty ended in another state."}, "notes": ["A learned potential took the relaxation's first steps, and DFT finished it. No distortion of lower symmetry was looked for, except any that an order of spins or orbitals brings, so the crystal may be unstable against one.", "The values with spin–orbit coupling rest on a further run, with no atom moved. All the others leave it out.", "The hull is built from a list of measured and predicted phases of these elements, in the same method. Most of those were relaxed by a learned potential and then loosely by DFT, which in a few left the potential's cell as it was.", "In our tests the cohesive energies of 22 transition metals missed by 0.4 eV per atom on average, and a compound carries its elements' errors in proportion.", "Without spin–orbit coupling, which lowers free atoms of Tl, Pb, Bi and Po, the cohesive energy is too high.", "The states at the Fermi level are averaged over about 0.1 eV.", "A label such as Au1 counts that element's sites, in the structure's order.", "The formation energy is relative to fcc Au, fcc Pb and black P (measured enthalpies usually start from red P or else from white P, which lies higher).", "Our list of phases has no other structure of this formula, so none was compared."], "structure": {"cell": {"a": 3.281, "b": 11.45, "c": 11.264}, "sites": [["Au", "4a", 0, 0, 0], ["Au", "4c", 0, 0.2232, 0.25], ["Pb", "4c", 0, 0.4758, 0.25], ["P", "8f", 0, 0.2014, 0.0436]], "relaxed_in": "r²SCAN", "before_relaxation": {"source": "a measured one from the Crystallography Open Database", "space_group": "Cmcm", "cell": {"a": 3.236, "b": 11.371, "c": 11.218}, "sites": [["Au", "4a", 0, 0, 0], ["Au", "4c", 0, 0.224, 0.25], ["Pb", "4c", 0, 0.4766, 0.25], ["P", "8f", 0, 0.2014, 0.044]]}}, "values": {"formation_energy_eV_per_atom": -0.178, "energy_above_hull_meV_per_atom": 0, "cohesive_energy_eV_per_atom": 3.47, "band_gap_eV": 0.0, "states_at_fermi_level_per_eV_per_atom": 0.34, "unenhanced_sommerfeld_coefficient_mJ_per_K2_per_mol_of_atoms": 0.81, "density_g_per_cm3": 10.41, "volume_Å3_per_atom": 21.16, "magnetic_order": "none", "formation_energy_with_spin_orbit_eV_per_atom": -0.176, "band_gap_with_spin_orbit_eV": 0.0, "states_at_fermi_level_with_spin_orbit_per_eV_per_atom": 0.32, "dimensions_of_bonding": 3, "is_polar": false, "nearest_neighbours_Å": {"P–P": 2.21, "Au–P": 2.34, "Au–Pb": 2.89}, "neighbours": {"Au1": "2 P at 2.36 Å (180° apart), 4 Pb at 3.27 Å and 2 Au at 3.28 Å", "Au2": "2 P at 2.34 Å (168° apart), 3 Pb (1 at 2.89 and 2 at 3.27 Å) and 2 Au at 3.28 Å", "Pb": "7 Au (1 at 2.89 and 6 at 3.27 Å) and 2 Pb at 3.28 Å", "P": "2 P at 2.21 Å and 2 Au at 2.34 and 2.36 Å"}, "lowest_mixture_of_other_formulas": [{"formula": "Au2P3", "space_group": "C2/m", "share_of_atoms": 0.667, "formation_energy_eV_per_atom": -0.166, "structure_is_from": "the Materials Project"}, {"formula": "AuPb2", "space_group": "I4/mcm", "share_of_atoms": 0.2, "formation_energy_eV_per_atom": -0.083, "structure_is_from": "the Materials Project"}, {"formula": "AuPb", "space_group": "P6_3/mmc", "share_of_atoms": 0.133, "formation_energy_eV_per_atom": -0.107, "structure_is_by_analogy": true}], "energy_above_that_mixture_meV_per_atom": -37}, "measured": ["Measured at an unlisted temperature: a = 3.236 Å, b = 11.371 Å and c = 11.218 Å (Eschen and Jeitschko, Journal of Solid State Chemistry, 2002; COD 1510454). The relaxed volume is 2.5% larger. In the measured cell, the relaxed fractional coordinates put every atom within 0.01 Å of its measured place.", "Measured: volume 20.64 Å³/atom (diffraction)."], "notes_on_the_results": {"notes": ["The relaxed crystal is itself among the listed phases, one from the Materials Project, and the Materials Project or the COD lists a sample in its space group.", "No lower state came from starting with parallel or opposed spins."]}, "run_times": {"relaxation_and_ground_state": ["r²SCAN single point, 8 runs (10 atoms): from 9 s (192 k-points, light settings) to 31 s (180 k-points, spin-polarised, light settings) on 4 vCPUs (AMD EPYC), summing to 2.6 min.", "r²SCAN single point, 4 runs (20 atoms, 96 k-points, spin-polarised, light settings): 12 to 21 s each on 16 vCPUs (AMD EPYC), summing to 68 s.", "r²SCAN relaxation, 2 runs (10 atoms): 13 s (192 k-points, 6 steps) and 15 s (450 k-points, 5 steps) on 16 vCPUs (AMD EPYC).", "r²SCAN single point with band energies (10 atoms, 240 k-points, bands at 206 k-points): 15 s on 16 vCPUs (AMD EPYC).", "r²SCAN single point with density of states (10 atoms, 96 k-points, 768-point k-mesh for the density of states): 10 s on 16 vCPUs (AMD EPYC).", "r²SCAN+SOC single point with density of states (10 atoms, 96 k-points, 768-point k-mesh for the density of states): 26 s on 16 vCPUs (AMD EPYC).", "Together these used 50 vCPU-minutes."]}}